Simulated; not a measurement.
{"formula": "BiCu3O2(SeO3)2Br", "space_group": "Pmmn", "property": "refractive index and optical absorption", "method": {"name": "r²SCAN+rVV10 by independent particles, moved to HSE06's gap, without excitons, local fields, phonons or spin–orbit coupling", "program": "dft", "known_error": "We have no test on magnets, and in our tests on 54 other crystals with direct gaps over 1.2 eV, it missed the refractive index measured below the gap by 3% on average."}, "notes": ["The onsets share the error of HSE06's gap. In our tests on nine magnetic oxides of copper, HSE06's gap was always wider than the measured one, by 1.4 eV on average.", "The remaining notes are on the crystal's structure and ground state.", "Without a U, the gap in r²SCAN+rVV10 of a compound with moments on an open d shell can be several times too narrow.", "r²SCAN+rVV10 can choose the wrong magnetic order, or give one to a crystal that really has none."], "caution": "Some of these results are doubtful; see the notes after them.", "values": {"refractive_index_at_long_wavelengths": 2.05, "electronic_permittivity": 4.21, "refractive_index_at_589_nm": 2.12, "refractive_index_at_589_nm_by_polarisation": {"along a": 2.16, "along b": 2.15, "along c": 2.06}, "birefringence_at_long_wavelengths": 0.079, "birefringence_at_589_nm": 0.103, "abbe_number": 17, "onset_of_direct_absorption_at_1_per_μm_eV": 3.21, "onset_above_band_gap_eV": 0.28, "onset_of_direct_absorption_at_10_per_μm_eV": 3.3, "direct_absorption_at_589_nm_per_μm": 0, "efficiency_of_an_ideal_solar_cell_0.5_μm_thick_by_direct_absorption_percent": 2.6}, "structure": {"origin_choice": 2, "cell": {"a": 6.318, "b": 9.654, "c": 7.22}, "sites": [["Bi", "2a", 0.25, 0.25, 0.2469], ["Cu", "2a", 0.25, 0.25, 0.7934], ["Cu", "4c", 0, 0, 0], ["Se", "4e", 0.25, 0.5562, 0.6071], ["Br", "2b", 0.25, 0.75, 0.1542], ["O", "4e", 0.25, 0.1135, 0.9907], ["O", "4e", 0.25, 0.1181, 0.5878], ["O", "8g", 0.0396, 0.5828, 0.7532]], "relaxed_in": "r²SCAN+rVV10", "starting_structure": "a measured one from the Crystallography Open Database"}, "ground_state": {"method": "r²SCAN+rVV10", "program": "dft", "energy_above_hull_meV_per_atom": 0, "magnetic_order": "ferromagnetic", "kind_of_order_is_decided_in_this_method": false}, "notes_on_the_results": {"notes": ["Every transition is moved up by 2.05 eV, which makes the least direct gap 3.08 eV, as in HSE06. The band gap in HSE06 is 2.93 eV, and without phonons nothing is absorbed between the two.", "The transition across r²SCAN+rVV10's least direct gap, at Γ, is forbidden or nearly so: its Kane energy 2|p|²/m is under 0.01 eV. The first transition at that point whose mean Kane energy is 1 eV or more lies 2.92 eV higher.", "Some polarisation reaches 1 per μm at 3.20 eV, and at 3.28 eV all of them do, a spread of 0.08 eV. By axis, it is first reached at 3.20 eV along a, 3.24 eV along b and 3.28 eV along c.", "Up to 10 eV, the mean ε₂, smoothed by 0.1 eV, has peaks of 1.2 at 3.7 eV, 1.8 at 4.6 eV, 4.0 at 6.9 eV and 5.1 at 9.1 eV.", "Sunlight (AM1.5G) offers 2.3 mA/cm² above the band gap of 2.93 eV, of which a film 500 nm thick on a mirror, with no reflection at its front, absorbs 1.1 by direct transitions. With only the radiative loss of a perfect absorber with that gap, a film's efficiency would be 2.6%. That is as uncertain as the absorption near the edge.", "The shift exceeds the gap that it corrects, so the strength of the absorption near the edge is uncertain. Where that absorption is strong, the index is uncertain too, even at long wavelengths. In a magnet one shift for all transitions is crude, and those within an ion's own shell, which colour many such crystals, are missing. Local fields would lower the index and the absorption most for light polarised perpendicular to its layers. In our tests on four layered semiconductors, that index less the one within the layers was 0.2 to 0.6 too high, so a large birefringence may be half the real one, and a small one many times too small or of the wrong sign. If p, d or f levels of Bi form a band edge, spin–orbit coupling mixes them, which can brighten a weak or forbidden transition, though not one that parity forbids, and can shrink the spread between polarisations.", "The remaining notes are on the crystal's structure and ground state.", "The magnetic order is undecided, since the lowest states are too close to rank with confidence.", "The gap depends on the order: in r²SCAN+rVV10 and on the same k-points, another state, with opposed spins and no net moment, has a gap that is 0.09 eV wider."]}, "run_times": {"this_property": ["HSE06 single point with band energies (30 atoms, 24 k-points, bands at 5 k-points, spin-polarised): 61 s on 32 vCPUs (AMD EPYC).", "r²SCAN+rVV10 single point with independent-particle optics (30 atoms, 96 k-points, 48-point k-mesh for the optics, 255 bands, k·p interpolation between the k-points, spin-polarised): 96 s on 16 vCPUs (AMD EPYC).", "r²SCAN+rVV10 single point with independent-particle optics (30 atoms, 96 k-points, 1 k-point for the optics, 39 empty bands, spin-polarised): 2.1 min on 16 vCPUs (AMD EPYC).", "Together these used 92 vCPU-minutes."]}}